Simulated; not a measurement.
{"series": "Core levels after adsorption of HBr on Ru(0001)", "what_changes": "how the surface is ended", "about": "These values are gathered from the members' own records, and the series may have further members that aren't given here. A pair of members is compared in the methods that have both. The methods disagree on it if two put it in opposite orders, each by more than any stated margin, and it's otherwise too close to tell if one is within that margin. Signs are counted likewise. A percentage is null where the mean size is within the margin. Agreement between methods doesn't show that they're right.", "quantities": [{"quantity": "Br 3d5/2 binding energy from the Fermi level, in eV", "methods_and_checks": ["Plane-wave PAW DFT in VASP 6.6.1, as the difference of total energies with and without a core hole, corrected on a surface for the hole's periodic images. Each functional takes the same structure, which r²SCAN+rVV10 in our DFT code relaxed, mostly from a learned potential's proposal. Each element's binding energies are tied to one measured line, so the functionals' agreement on their size shows little, and it's their changes between members that test them. The runs have a frozen core, and on our test molecules r²SCAN's 2p shifts of Al, Si, P and S were on average 6 to 7% larger than all-electron PySCF's, by up to 0.6 eV, and some metals' were off by as large a share or more. A small shift whose initial- and final-state parts nearly cancel can be off by a larger one. A member with unlike atoms of an element gives the sort that its note names. Unless the quantity names an element, that atom can be of another element from one member to the next, as the one that binds comes first. Outside metals each face has its own zero, its vacuum level, so a change of binding energy between faces includes that of their potentials, and spectra wouldn't show it as it stands. Members can differ in their site and coverage, and their own records have the known errors."], "members": [{"member": "bare Ru(0001)", "note": "3d5/2 of Br in HBr, bonded to H, and to Ru of the surface", "r²SCAN": 70.64, "RPBE": 70.61, "PBEsol": 70.53}, {"member": "Ru(0001), with a quarter layer of O in hcp hollows (2×2)", "note": "3d5/2 of Br in HBr, bonded to H, and to Ru of the surface; its own record has a doubt", "r²SCAN": 70.52, "RPBE": 70.54, "PBEsol": 70.44}], "agreement": {"margin": 0.1, "all methods": {"on_each_member's_sign": {"agree": 2, "disagree": 0}, "on_each_pair's_order": {"agree": 0, "disagree": 0, "too_close_to_tell": 1}}, "RPBE against r²SCAN": {"on_each_member's_sign": {"agree": 2, "disagree": 0}, "on_each_pair's_order": {"agree": 0, "disagree": 0, "too_close_to_tell": 1}, "mean_difference": -0.005, "mean_absolute_difference_as_percent_of_the_mean_size": 0.0, "mean_absolute_difference_in_changes_between_members_as_percent_of_their_mean_size": 41.7}, "PBEsol against r²SCAN": {"on_each_member's_sign": {"agree": 2, "disagree": 0}, "on_each_pair's_order": {"agree": 0, "disagree": 0, "too_close_to_tell": 1}, "mean_difference": -0.095, "mean_absolute_difference_as_percent_of_the_mean_size": 0.1, "mean_absolute_difference_in_changes_between_members_as_percent_of_their_mean_size": 25.0}}}, {"quantity": "shift from free HBr's Br bonded to H, in eV", "methods_and_checks": ["Plane-wave PAW DFT in VASP 6.6.1, as the difference of total energies with and without a core hole, corrected on a surface for the hole's periodic images. Each functional takes the same structure, which r²SCAN+rVV10 in our DFT code relaxed, mostly from a learned potential's proposal. Each element's binding energies are tied to one measured line, so the functionals' agreement on their size shows little, and it's their changes between members that test them. The runs have a frozen core, and on our test molecules r²SCAN's 2p shifts of Al, Si, P and S were on average 6 to 7% larger than all-electron PySCF's, by up to 0.6 eV, and some metals' were off by as large a share or more. A small shift whose initial- and final-state parts nearly cancel can be off by a larger one. A member with unlike atoms of an element gives the sort that its note names. Unless the quantity names an element, that atom can be of another element from one member to the next, as the one that binds comes first. Outside metals each face has its own zero, its vacuum level, so a change of binding energy between faces includes that of their potentials, and spectra wouldn't show it as it stands. Members can differ in their site and coverage, and their own records have the known errors."], "members": [{"member": "bare Ru(0001)", "note": "3d5/2 of Br in HBr, bonded to H, and to Ru of the surface; counted from free HBr's Br bonded to H", "r²SCAN": -1.67, "RPBE": -1.89, "PBEsol": -1.65}, {"member": "Ru(0001), with a quarter layer of O in hcp hollows (2×2)", "note": "3d5/2 of Br in HBr, bonded to H, and to Ru of the surface; counted from free HBr's Br bonded to H; its own record has a doubt", "r²SCAN": -1.63, "RPBE": -1.8, "PBEsol": -1.62}], "agreement": {"margin": 0.1, "all methods": {"on_each_member's_sign": {"agree": 2, "disagree": 0}, "on_each_pair's_order": {"agree": 0, "disagree": 0, "too_close_to_tell": 1}}, "RPBE against r²SCAN": {"on_each_member's_sign": {"agree": 2, "disagree": 0}, "on_each_pair's_order": {"agree": 0, "disagree": 0, "too_close_to_tell": 1}, "mean_difference": -0.195, "mean_absolute_difference_as_percent_of_the_mean_size": 11.8, "mean_absolute_difference_in_changes_between_members_as_percent_of_their_mean_size": null}, "PBEsol against r²SCAN": {"on_each_member's_sign": {"agree": 2, "disagree": 0}, "on_each_pair's_order": {"agree": 0, "disagree": 0, "too_close_to_tell": 1}, "mean_difference": 0.015, "mean_absolute_difference_as_percent_of_the_mean_size": 0.9, "mean_absolute_difference_in_changes_between_members_as_percent_of_their_mean_size": null}}}, {"quantity": "shift from the substrate's own line, of a surface atom that the species has changed, in eV", "methods_and_checks": ["Plane-wave PAW DFT in VASP 6.6.1, as the difference of total energies with and without a core hole, corrected on a surface for the hole's periodic images. Each functional takes the same structure, which r²SCAN+rVV10 in our DFT code relaxed, mostly from a learned potential's proposal. Each element's binding energies are tied to one measured line, so the functionals' agreement on their size shows little, and it's their changes between members that test them. The runs have a frozen core, and on our test molecules r²SCAN's 2p shifts of Al, Si, P and S were on average 6 to 7% larger than all-electron PySCF's, by up to 0.6 eV, and some metals' were off by as large a share or more. A small shift whose initial- and final-state parts nearly cancel can be off by a larger one. A member with unlike atoms of an element gives the sort that its note names. Unless the quantity names an element, that atom can be of another element from one member to the next, as the one that binds comes first. Outside metals each face has its own zero, its vacuum level, so a change of binding energy between faces includes that of their potentials, and spectra wouldn't show it as it stands. Members can differ in their site and coverage, and their own records have the known errors."], "members": [{"member": "bare Ru(0001)", "note": "3d5/2 of surface Ru bonded to 9 Ru, and to Br of the species", "r²SCAN": -0.29, "RPBE": -0.28, "PBEsol": -0.25}, {"member": "Ru(0001), with a quarter layer of O in hcp hollows (2×2)", "note": "3d5/2 of surface Ru bonded to 9 Ru, and to Br of the species; its own record has a doubt", "r²SCAN": -0.4, "RPBE": -0.37, "PBEsol": -0.34}], "agreement": {"margin": 0.1, "all methods": {"on_each_member's_sign": {"agree": 2, "disagree": 0}, "on_each_pair's_order": {"agree": 0, "disagree": 0, "too_close_to_tell": 1}}, "RPBE against r²SCAN": {"on_each_member's_sign": {"agree": 2, "disagree": 0}, "on_each_pair's_order": {"agree": 0, "disagree": 0, "too_close_to_tell": 1}, "mean_difference": 0.02, "mean_absolute_difference_as_percent_of_the_mean_size": 5.8, "mean_absolute_difference_in_changes_between_members_as_percent_of_their_mean_size": 18.2}, "PBEsol against r²SCAN": {"on_each_member's_sign": {"agree": 2, "disagree": 0}, "on_each_pair's_order": {"agree": 0, "disagree": 0, "too_close_to_tell": 1}, "mean_difference": 0.05, "mean_absolute_difference_as_percent_of_the_mean_size": 14.5, "mean_absolute_difference_in_changes_between_members_as_percent_of_their_mean_size": 18.2}}}]}